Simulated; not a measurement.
{"formula": "Ni4AuGa3", "space_group": "P4/mmm", "property": "Mössbauer parameters", "of": {"nucleus": "197Au"}, "method": {"name": "r²SCAN", "program": "dft", "known_error": "Those of linear gold(I) were 11 to 38% too small, and those of square-planar gold(III) up to 1.9 mm/s off, most of all where the measured one is near zero."}, "notes": ["Spin–orbit coupling is left out, which can move the gradients at and beside Au. In our tests it moved some heavy elements' by next to nothing, and Bi's in Bi₂Se₃ by over half."], "structure": {"cell": {"a": 3.942, "c": 6.405}, "sites": [["Ni", "4i", 0, 0.5, 0.2724], ["Au", "1a", 0, 0, 0], ["Ga", "1b", 0, 0, 0.5], ["Ga", "1c", 0.5, 0.5, 0], ["Ga", "1d", 0.5, 0.5, 0.5]], "relaxed_in": "r²SCAN", "starting_structure": "a calculated one from the Alexandria database"}, "values": {"sites": {"Au": {"isomer_shift_mm_per_s": null, "quadrupole_splitting_mm_per_s": -1.01, "Vzz_1e21_V_per_m2": -9.57, "asymmetry": 0, "Vzz_axis": "along c"}}}, "ground_state": {"method": "r²SCAN", "program": "dft", "energy_above_hull_meV_per_atom": 56, "magnetic_order": "none"}, "notes_on_the_results": {"notes": ["The parameters are for atoms at rest. Velocities are for the γ ray of 77.3 keV. The splitting has the sign of eQVzz, for the ground level's tabulated quadrupole moment Q of +547 mb (Stone, IAEA, INDC(NDS)-0833, 2021).", "At Au the isomer shift comes out as +2.10 mm/s.", "By Löwdin's projections in the DFT code, Au's d orbitals hold 9.61 electrons, and dxy + dx²−y² − (dxz + dyz)/2 − dz² is −0.02, with z along the axis of Vzz. These counts move charge from anions to cations, so they compare only between sites with like neighbours, and to about 0.03 electron. A positive imbalance makes Vzz more positive, but uneven p orbitals, which aren't counted, often outweigh it.", "The isomer shift is against a source in Pt, from the density at the nucleus by a straight line that is fitted to the measured shifts of 12 sites. It misses those by nearly a fifth of their range, so the shift isn't given as a value."]}, "run_times": {"this_property": ["r²SCAN single point with electric field gradients (8 atoms, 4,046 k-points): 52 s on 4 vCPUs (Intel Xeon).", "r²SCAN single point with electric field gradients on a coarser k-mesh as a check (8 atoms, 1,792 k-points): 49 s on 4 vCPUs (Intel Xeon).", "r²SCAN single point (8 atoms, 968 k-points): 30 s on 4 vCPUs (AMD EPYC).", "Together these used 8.7 vCPU-minutes."]}}